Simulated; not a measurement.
{"formula": "AgMn3O8", "space_group": "C2/m", "property": "orbital make-up of the electronic states", "method": {"name": "r²SCAN+U (U = 1.7 eV on Mn), with Löwdin's projections of the states", "program": "our DFT code", "known_error": "In our tests on eleven compounds of Cr to Ni, VASP's U, which acts on other orbitals than our DFT code's, gave the d states 1 to 9 points more of the valence edge, in one made the lowest empty state another band's, and moved the d states' centre up by up to 0.4 eV and the anion's p down by up to 0.6 in the five where those were compared, while another choice of orbitals often changes a share by 10 to 60% of itself."}, "notes": ["Our DFT code projects the states on free atoms' orbitals, made orthogonal by Löwdin's method, and our own script averages over energy, so counts and shares are approximate.", "A shell's centre is the mean energy of the middle 80% of its filled states, over all its element's atoms, and its marks are the means around their 10% and 90% points. Its count includes its share of the bonds, so a formally empty shell has one too.", "What a shell has below the lowest energy that is counted, as in the 2s bands of N, O and F, is left out, so its count can be short.", "Energies are from the Fermi level, and states are counted down to −12 eV. A shell may have gaps between its marks, so its centre is a mean and needn't be a level. Weight in a distant band can pull a mark far out, and the centre too.", "The U lowers the filled states of the shell that it acts on and raises the empty ones, so these figures depend on its size.", "Densities of states are of both spins, and are converged to about 5%, except beside narrow peaks and in dips. Those at the Fermi level are averaged over about 0.1 eV, so beside a steep edge they take in its tail.", "The rest of the states lies in shells that aren't named, such as most elements' outer s, or in no orbital, as between the atoms. Most metals' empty p shells aren't projected on, so their neighbours' counts and shares take in part of that weight.", "The remaining notes are on the crystal's structure and ground state.", "r²SCAN+U can choose the wrong magnetic order, or give one to a crystal that really has none."], "caution": "The crystal's structure or ground state is in some doubt; see the notes after the results.", "structure": {"cell": {"a": 8.058, "b": 5.51, "c": 6.746, "beta": 91.73}, "sites": [["Ag", "2a", 0, 0, 0], ["Mn", "2c", 0, 0, 0.5], ["Mn", "4i", 0.36, 0, 0.2759], ["O", "4i", 0.2314, 0, 0.4681], ["O", "4i", 0.2563, 0, 0.0643], ["O", "8j", 0.0254, 0.2405, 0.7065]], "relaxed_in": "r²SCAN+U (U = 1.7 eV on Mn)", "starting_structure": "a guess, made by putting other elements into another crystal's structure, and relaxing or resizing it with learned potentials"}, "values": {"filled_shells": {"Ag 4d": {"electrons_per_atom": 9.4, "centre_eV": -3.13, "lower_mark_eV": -5.5, "upper_mark_eV": -1.3}, "Mn 3d": {"electrons_per_atom": 4.8, "centre_eV": -4.96, "lower_mark_eV": -6.8, "upper_mark_eV": -1.7}, "O 2p": {"electrons_per_atom": 4.8, "centre_eV": -3.95, "lower_mark_eV": -6.4, "upper_mark_eV": -1.5}}, "states_at_the_fermi_level_per_eV_per_atom": 0.16, "mean_states_per_eV_per_atom_in_ranges_from_the_fermi_level": {"−1.5 to 0 eV": 0.36, "−0.3 to 0 eV": 0.14, "0 to 0.3 eV": 0.25, "0 to 1.5 eV": 0.21}, "shares_at_the_fermi_level_percent": {"O 2p": 55, "Mn 3d": 25, "Ag 4d": 15, "the rest": 5}, "states_at_the_fermi_level_per_eV_per_atom_of_its_element": {"Ag 4d": 0.3, "Mn 3d": 0.16, "O 2p": 0.13}}, "ground_state": {"method": "r²SCAN+U", "program": "our DFT code", "energy_above_hull_meV_per_atom": 238, "magnetic_order": "ferrimagnetic", "kind_of_order_is_decided_in_this_method": false}, "notes_on_the_results": {"notes": ["Within 1.5 eV of the Fermi level the density of states, per eV and atom and averaged over about 0.1 eV, is highest (0.60) at −1.05 eV. Within 1.5 eV of the Fermi level it is lowest (0.058) at +0.40 eV.", "The remaining notes are on the crystal's structure and ground state.", "The magnetic order is undecided, since the lowest states are too close to rank with confidence.", "The gap depends on the order: in r²SCAN+U and on the same k-points, another state, with opposed spins and no net moment, has a gap of 0.21 eV.", "The electrons with a U may settle in several states, and this is the lowest that a search found in this cell.", "The crystal comes out as a metal with its U, which suits insulators: a U favours moments, and an order of charges or orbitals that would open a gap can be missed."]}, "run_times": {"this_property": ["Our DFT code, r²SCAN+U single point with density of states (12 atoms, 384 k-points, 2,250-point k-mesh for the density of states, spin-polarised): 84 s on 16 vCPUs (AMD EPYC)."]}}